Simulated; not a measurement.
{"formula": "SrCePt2As2", "space_group": "P-3m1", "property": "magnetic ground state among collinear orders", "method": {"name": "r²SCAN", "program": "dft", "known_error": "On compounds of Ce, Yb and the actinides in our tests, it told rightly whether a magnet has a net moment or is an antiferromagnet in 29 of 41, and gave moments to 30 of 43 that have no magnetic order. Its competing phases and elements may have used any of our builds. Put on one zero, their energies agreed within 0.13 meV per atom in nine of ten, but about one magnetic run in fifty ended in another state."}, "notes": ["The moments are spins alone, and a site's is that within a sphere whose radius is about 0.4 of its atom's shortest bond.", "The values with spin–orbit coupling rest on a further run, with no atom moved and the spins started along c. All the others leave it out. A small change in Ce's spin doesn't show that the coupling matters little.", "The polarisation is averaged over about 0.1 eV.", "r²SCAN leaves the 4f electron of trivalent Ce at the Fermi level, which can make an insulator a metal. A partly filled 4f shell has several states in r²SCAN, and a calculation can end in one that is up to 0.1 eV per atom above the lowest.", "r²SCAN can give a metal moments that are too large, or that the real one lacks, and can choose the wrong order.", "The moment on Ce is the spin alone, without the orbital moment, which opposes the spin and is usually larger."], "caution": "Some of these results are doubtful; see the notes after them.", "structure": {"cell": {"a": 4.31, "c": 8.46}, "sites": [["Sr", "1a", 0, 0, 0], ["Ce", "1b", 0, 0, 0.5], ["Pt", "2d", "1/3", "2/3", 0.2719], ["As", "2d", "1/3", "2/3", 0.7459]], "relaxed_in": "r²SCAN", "starting_structure": "a calculated one from the Alexandria database"}, "values": {"magnetic_order": "ferromagnetic", "kind_of_order_is_decided_in_this_method": false, "net_moment_μB_per_formula_unit": 0.83, "magnetisation_T": 0.071, "site_moments_μB": {"Ce": 0.86}, "spin_polarisation_at_fermi_level_percent": 74, "with_spin_orbit": {"sizes_of_spin_moments_μB": {"Ce": 0.81}, "net_spin_moment_μB_per_formula_unit": 0.76}, "without_it_on_the_same_k_points": {"sizes_of_spin_moments_μB": {"Ce": 0.79}, "net_spin_moment_μB_per_formula_unit": 0.68}, "list_of_orders": [{"order": "parallel spins", "energy_meV_per_magnetic_atom": 0}, {"order": "spins opposed in none of the Ce–Ce pairs at 4.31 Å, none at 7.47 Å and all at 8.43 Å", "energy_meV_per_magnetic_atom": 1.9}, {"order": "spins opposed in 2/3 of the Ce–Ce pairs at 4.31 Å, 1/3 at 7.47 Å and none at 8.43 Å", "energy_meV_per_magnetic_atom": 2.6}, {"order": "spins opposed in 2/3 of the Ce–Ce pairs at 4.31 Å, 2/3 at 7.47 Å and none at 8.43 Å", "energy_meV_per_magnetic_atom": 2.7}]}, "ground_state": {"method": "r²SCAN", "program": "dft", "energy_above_hull_meV_per_atom": 0}, "notes_on_the_results": {"notes": ["By their coarse meshes of k-points, the list's energies can be several meV off.", "The magnetic order is undecided, since the lowest states are too close to rank with confidence. One of them has opposed spins and no net moment, and the values are for another.", "This is the lowest state found from six collinear starts. The list's distances and energies, per Ce, are from rougher runs with fewer k-points, on the structure relaxed from parallel spins. With the two compared states relaxed and with the full k-points, the best other state lies 1.4 meV per Ce higher. The list leaves out further states, from +12.4 up."]}}